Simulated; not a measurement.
{"fragment": "AlH3Cl", "formula": "AlH3Cl", "face": "NiAl(110)", "about": "Part of a network of reactions for the thermal atomic layer deposition of NiAl on itself. The slab was cut from the crystal at rev-vdW-DF2's lattice (a = 2.881 Å), and is 6.2 Å thick, with its lowest 50% of atoms held and Al and Ni outermost. In rev-vdW-DF2 it had the lowest surface energy of 8 endings of 5 low-index faces that aren't polar, each in its smallest cell, at chemical potentials midway between those of the film's equilibria with its two neighbouring solids. In rev-vdW-DF2's tests of this slab with Cl, CO and an adatom, a finer k-mesh than the energies' moved an energy of adsorption by up to 0.02 eV (1.2%), a wider cell (where the site was the same) by 0.01 eV (1.1%), and more held layers by 0.04 eV (2.9%), where the percentages are of those energies' mean size.", "method": "Plane-wave PAW DFT. rev-vdW-DF2 made the structures and vibrations, from starts that learned potentials proposed, and r²SCAN+rVV10, optB88-vdW and RPBE are single points on those structures. optB88-vdW is close kin to rev-vdW-DF2, so their agreement shows little, and RPBE has no dispersion, so it binds large fragments too weakly. A star marks what is adsorbed. Each fragment is alone in its cell on a clean face, where a film that grows is crowded and rough. Energies are electronic, with no zero-point energy unless they say so. The slab is Al32Ni32, with its lowest 32 atoms held, in a cell of 0.94 nm² by 22.5 Å, with a dipole correction. Its k-mesh is 2×2 shifted for structures and 3×3 for energies, which are extrapolated from a Gaussian smearing of 0.2 eV. Each energy had a search for lower electronic states. rev-vdW-DF2's also tested for a magnet, and the other methods have spin only where it found one. Free molecules and solids were relaxed in rev-vdW-DF2 too, in cells and meshes of their own, and each method has one cutoff for them and the slab. Atoms count as bonded within 1.22 times the sum of their covalent radii plus 0.1 Å, and hollows of different stacking aren't told apart. Wavenumbers are with the slab held still, so by the reduced mass the stretch of a bond to one of its atoms is too low, by up to about half where that atom is much the lighter.", "search": "The learned potential PET-MAD relaxed 40 starts, which were made by docking it at random sites. It then tried 16 changes to the lowest. Another learned potential relaxed 96 more starts. DFT relaxed 2 of the proposed structures.", "known_errors": ["Against 9 binding energies of H, O and small molecules on Ru, Rh and Ir, derived from measurements, the mean absolute error was 0.33 eV (29% of the mean size) in rev-vdW-DF2, 0.49 (43%) in r²SCAN+rVV10, 0.33 (29%) in optB88-vdW and 0.29 (25%) in RPBE. In rev-vdW-DF2, all of them were too strong. RPBE's error is mostly that of NH₃ and two alkanes, which it binds too weakly or not at all. In rev-vdW-DF2, 7 differences between them of over 0.2 eV (0.61 on average) were 25% off, and 100% had the right sign. So rev-vdW-DF2 missed our pass mark (0.2 eV and 25%, with differences under 50% off and 85% right in sign). Trends between faces are barely tested. No measured case had a halogen, a precursor or a large ligand, or was on Mo or a compound.", "In all 26 whole reactions that were checked against tabulated enthalpies (of metal halides, carbonyls and RuO₄), all four methods put the way from the gaseous precursor to the film too far uphill, by a mean 1.6 to 1.9 eV a molecule (47% to 57% of the mean size). Their spread doesn't show this error, and how it's shared among the steps is unknown.", "A random 75 early fragments were searched again, about three times as hard and from another seed. In rev-vdW-DF2 that found a state over 0.1 eV lower (3% of a mean formation energy) in 6 of them, by at most 0.8 eV. The larger ones among them had had about 50 to 65 starts on PET-MAD, where later ones have 112."], "first_starts_that_became_something_else_on_PET-MAD": {"AlH2Cl* + H*": 19, "AlH3* + Cl*": 4, "AlHCl* + H2*": 1}, "formation_energy_eV": {"reaction": "Al(solid) + HCl(g) + H2(g) → AlH3Cl*", "rev-vdW-DF2": -2.35, "r²SCAN+rVV10": -2.79, "optB88-vdW": -2.44, "RPBE": -1.69, "range": "1.10 eV, 47% of their mean size (0.44 eV without RPBE)", "signs": "agree"}, "in_rev-vdW-DF2": {"bonded": "Al to 2 Al and 2 Ni; H to 1 Ni (×2); H to 1 Al", "bonds_to_the_slab_Å": {"Al1–Ni(s)": [2.43, 2.43], "Al1–Al(s)": [2.66, 2.99], "H3–Ni(s)": [1.54], "H4–Ni(s)": [1.54], "H5–Al(s)": [1.77]}, "own_bonds_Å": {"Al1–Cl2": 2.11, "Al1–H3": 1.88, "Al1–H4": 1.88, "Al1–H5": 1.73}, "bader_charge_e": -0.33, "bader_charges_e": {"Al1": 2.13, "Cl2": -0.8, "H3": -0.42, "H4": -0.42, "H5": -0.82}, "work_function_eV": {"clean": 4.89, "with_it": 5.29}, "d_band_centre_of_the_bonded_atoms_when_clean_eV": -1.53, "largest_move_of_a_slab_atom_Å": 0.15, "wavenumbers_cm-1": "49 53 169 206 212 295 300 537 639 824 849 1202 1311 1671 1680", "poses_and_their_eV_above_it_on_the_structures_mesh": [["Al to 2 Al and 2 Ni; H to 1 Ni (×2); H to 1 Al", 0.0], ["Al to 2 Al and 2 Ni; Cl to 1 Al; H to 1 Ni (×2)", 0.06]], "structure_Å": "Al1 0.00 0.00 1.84; Cl2 0.59 -0.42 3.83; H3 -0.98 -1.54 1.43; H4 1.13 1.44 1.43; H5 -1.41 1.00 1.80; Al(s) -1.60 1.13 0.05; Al(s) 1.90 -1.34 -0.05; Ni(s) 1.08 1.06 -0.06; Ni(s) -0.64 -1.37 -0.06"}, "run_times": ["a search for a fragment's poses with the learned potential PET-MAD (69 atoms): 110 s on 16 vCPUs (AMD EPYC).", "relaxations with a learned potential, and not DFT (69 atoms): 17 s on one shared H100.", "rev-vdW-DF2 relaxation of a slab, 3 runs (64 to 69 atoms): 23 to 46 s each on 16 vCPUs (AMD EPYC).", "rev-vdW-DF2 single point on a slab, with a search for lower electronic states, 4 runs (64 to 69 atoms): 11 to 219 s each on 16 vCPUs (AMD EPYC).", "r²SCAN+rVV10 single point on a slab, with a search for lower electronic states, 2 runs (64 to 69 atoms): 71 to 113 s each on 16 vCPUs (AMD EPYC).", "optB88-vdW single point on a slab, with a search for lower electronic states, 2 runs (64 to 69 atoms): 18 to 39 s each on 16 vCPUs (AMD EPYC).", "RPBE single point on a slab, with a search for lower electronic states, 2 runs (64 to 69 atoms): 17 to 27 s each on 16 vCPUs (AMD EPYC).", "rev-vdW-DF2 force constants of an adsorbate by finite differences in the DFT code (69 atoms): 246 s on 16 vCPUs (AMD EPYC)."]}